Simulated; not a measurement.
{"material": "amorphous Nb₁O₁.₈₂N₀.₄₅ on GaN", "family": "amorphous insulators on GaN and silicon carbide", "design": {"channel": "GaN", "host": "Nb", "guest": null, "share": 0.2, "nitrogen": 0.2}, "what": "one cell of amorphous Nb₁O₁.₈₂N₀.₄₅", "formula": "Nb31N15O55", "method": "Quenched from the melt with the learned potential PET-MAD, which also gave the vibrations, and relaxed with its cell in r²SCAN (our DFT code). The gap with vibrations is from one snapshot, so its difference from the gap at rest is noisy. A gap is at Γ. It passes over one filled level for every 20 anions, and up to as many empty ones that are spread over fewer than ten atoms. Our DFT code is version 0.2.0, and VASP is version 6.6.1, in our patched build r10. PET-MAD gives forces in two ways, as the gradient of its energy and by a quicker direct prediction, which needn't agree with it. This cell was quenched with the gradient, and the glasses in the method's own check against measurements with the direct forces. The optical permittivity is from r²SCAN in VASP.", "check_against_measurements": {"summary": "Barriers for holes were compared with 18 photoemission values from three groups, mostly of simple oxides on GaN. A change of insulator within one group's values was 0.63 eV off, against 1.03 eV for predicting no change, but among the metal oxides alone it was hardly better than predicting no change. Barriers for electrons failed the same check (1.6 eV off, no better than no change), and oxynitrides, the interface's own dipole and the other properties are unchecked.", "properties": {"barrier for holes": {"bar": "missed, with an error in a change of 0.63 eV, where 0.5 was allowed and predicting no change gives 1.03", "least_change_taken_as_resolved": "0.65 eV"}}, "failed": {"barrier for electrons": "an error in a change of 1.63 eV, against a bar of 0.50 and 1.60 for predicting no change"}}, "known_limit": "Against 12 measured cases on GaN and SiC, ten of this method's conduction edges were within about 0.8 eV, as often high as low. MgO's was about 3 eV too low, and that of an oxide of Al and Ti 1.5 eV too high. So a change in the barrier for electrons between insulators was no better than predicting none.", "caveats": ["By our own rule, a cell is partly crystallised if its cations' strongest Bragg peak is over half a perfect crystal's. Glassy ones have 0.15 to 0.4 of it, and some lie between.", "The hybrid's gaps of these glasses can miss those of real films by about 2 eV either way. Silica's is 9.9 eV against a measured 8.9 (Afanas'ev and Stesmans, 2000), and MgO's barriers on GaN are 2.3 eV for holes and 0.1 for electrons, against a measured 1.2 and 2.8 (Supardan and colleagues, 2019)."], "quench_ps": 13.8, "partly_crystallised": false, "density_g_cm3": 4.281, "optical_permittivity_zz": 5.129, "gap_ev": {"r2scan": 2.679, "hse06": 3.453, "dielectric_dependent_pbe0": 3.785, "dielectric_dependent_pbe0_with_vibrations": 3.82}, "cations": {"Nb": {"anions_around": 5.355, "median_bond_angstrom": 1.966}}, "largest_force_left_ev_angstrom": 0.054, "structure_from_learned_potential": {"lattice_angstrom": [[11.735, 0.0, 0.0], [0.0, 11.735, 0.0], [0.0, 0.0, 11.735]], "sites_fractional": [["Nb", 0.196, 0.2516, 0.988], ["Nb", 0.9437, 0.4475, 0.004], ["Nb", 0.0593, 0.3739, 0.7193], ["N", 0.186, 0.3357, 0.604], ["Nb", 0.8842, 0.2403, 0.2907], ["O", 0.7858, 0.5465, 0.0086], ["N", 0.74, 0.1824, 0.2613], ["Nb", 0.615, 0.9258, 0.7465], ["O", 0.3288, 0.8474, 0.6431], ["O", 0.4527, 0.3635, 0.2129], ["O", 0.6116, 0.9836, 0.4075], ["Nb", 0.1551, 0.4533, 0.4926], ["O", 0.3521, 0.0201, 0.464], ["N", 0.7293, 0.3096, 0.6046], ["N", 0.0007, 0.5004, 0.8514], ["Nb", 0.6662, 0.3187, 0.945], ["O", 0.2123, 0.5134, 0.1543], ["Nb", 0.3309, 0.2591, 0.6744], ["Nb", 0.2947, 0.3954, 0.2336], ["Nb", 0.9431, 0.9004, 0.6681], ["O", 0.319, 0.1355, 0.0032], ["O", 0.0643, 0.4786, 0.3493], ["O", 0.7924, 0.9039, 0.773], ["O", 0.2283, 0.2765, 0.1548], ["O", 0.0654, 0.3595, 0.0274], ["O", 0.922, 0.0576, 0.6643], ["O", 0.9932, 0.5671, 0.1147], ["O", 0.5841, 0.7263, 0.0222], ["Nb", 0.4569, 0.9903, 0.3562], ["O", 0.1165, 0.7011, 0.9723], ["O", 0.7906, 0.916, 0.2716], ["Nb", 0.7698, 0.9461, 0.4123], ["Nb", 0.5957, 0.2474, 0.2423], ["O", 0.8092, 0.601, 0.6039], ["O", 0.6074, 0.2505, 0.0772], ["N", 0.8861, 0.3825, 0.2034], ["Nb", 0.4147, 0.4312, 0.87], ["Nb", 0.3234, 0.9877, 0.0634], ["O", 0.9984, 0.1487, 0.2199], ["Nb", 0.9365, 0.5213, 0.2629], ["O", 0.251, 0.3638, 0.3811], ["N", 0.348, 0.6971, 0.0696], ["Nb", 0.0307, 0.0212, 0.1208], ["O", 0.4925, 0.1431, 0.3038], ["O", 0.658, 0.973, 0.9307], ["O", 0.7994, 0.7808, 0.0206], ["O", 0.9618, 0.7677, 0.779], ["Nb", 0.8388, 0.6822, 0.4759], ["Nb", 0.5292, 0.5067, 0.301], ["O", 0.2505, 0.5746, 0.5354], ["O", 0.578, 0.5952, 0.4261], ["N", 0.0126, 0.9125, 0.2431], ["O", 0.7055, 0.0879, 0.6013], ["O", 0.2726, 0.1045, 0.6646], ["Nb", 0.6062, 0.2061, 0.6602], ["O", 0.5962, 0.5687, 0.1735], ["O", 0.1847, 0.7405, 0.2526], ["Nb", 0.7971, 0.9128, 0.9389], ["Nb", 0.4492, 0.741, 0.9473], ["N", 0.9002, 0.2994, 0.4513], ["N", 0.0179, 0.4832, 0.5913], ["O", 0.3146, 0.4034, 0.9835], ["O", 0.4727, 0.6606, 0.6127], ["N", 0.4662, 0.2509, 0.5913], ["O", 0.6215, 0.373, 0.341], ["O", 0.9085, 0.0008, 0.0108], ["O", 0.5305, 0.0527, 0.7272], ["Nb", 0.0799, 0.8185, 0.3454], ["N", 0.3554, 0.4516, 0.7062], ["Nb", 0.2454, 0.9581, 0.5906], ["Nb", 0.8591, 0.4212, 0.5542], ["O", 0.9811, 0.6908, 0.386], ["Nb", 0.7219, 0.6499, 0.0982], ["N", 0.8893, 0.8478, 0.5269], ["Nb", 0.204, 0.6643, 0.1107], ["O", 0.1647, 0.2945, 0.8306], ["O", 0.8105, 0.6443, 0.2284], ["O", 0.3875, 0.8933, 0.9506], ["Nb", 0.0592, 0.6535, 0.8331], ["O", 0.3787, 0.542, 0.304], ["O", 0.3956, 0.9592, 0.2096], ["Nb", 0.5505, 0.7408, 0.4986], ["O", 0.4007, 0.6167, 0.8463], ["O", 0.102, 0.9169, 0.6666], ["O", 0.6177, 0.8508, 0.6028], ["N", 0.1748, 0.9497, 0.0805], ["O", 0.1617, 0.9023, 0.4524], ["O", 0.0893, 0.1426, 0.0057], ["N", 0.5711, 0.4402, 0.9154], ["Nb", 0.3357, 0.6024, 0.6774], ["O", 0.6477, 0.2255, 0.8187], ["O", 0.5341, 0.8122, 0.8096], ["Nb", 0.8472, 0.1793, 0.5749], ["O", 0.8402, 0.5206, 0.4119], ["O", 0.8275, 0.3382, 0.9589], ["N", 0.9346, 0.2892, 0.6785], ["O", 0.7095, 0.7636, 0.4267], ["O", 0.8628, 0.0806, 0.4339], ["O", 0.1862, 0.6485, 0.7438], ["O", 0.4579, 0.8185, 0.4027], ["O", 0.4064, 0.272, 0.8193]]}, "structure_after_r2scan": {"lattice_angstrom": [[11.859, -0.408, -0.283], [-0.408, 11.252, 0.26], [-0.283, 0.26, 11.567]], "sites_fractional": [["Nb", 0.188, 0.2385, 0.012], ["Nb", 0.9348, 0.4204, 0.0123], ["Nb", 0.0596, 0.3649, 0.7285], ["N", 0.1856, 0.3374, 0.619], ["Nb", 0.8643, 0.2437, 0.2885], ["O", 0.7709, 0.494, 0.9943], ["N", 0.7144, 0.1597, 0.2689], ["Nb", 0.6423, 0.9494, 0.7371], ["O", 0.3369, 0.82, 0.6857], ["O", 0.4549, 0.3701, 0.2201], ["O", 0.5866, 0.9572, 0.3153], ["Nb", 0.1508, 0.454, 0.496], ["O", 0.3814, 0.0042, 0.5012], ["N", 0.7333, 0.3214, 0.5923], ["N", 0.9969, 0.4821, 0.8532], ["Nb", 0.6714, 0.3514, 0.9597], ["O", 0.2418, 0.5399, 0.1763], ["Nb", 0.3366, 0.2713, 0.6955], ["Nb", 0.2985, 0.4065, 0.2458], ["Nb", 0.9683, 0.8878, 0.6556], ["O", 0.2898, 0.1179, 0.0087], ["O", 0.0515, 0.5028, 0.3472], ["O", 0.8111, 0.88, 0.7183], ["O", 0.2355, 0.2714, 0.1711], ["O", 0.0572, 0.3398, 0.0477], ["O", 0.9532, 0.0494, 0.623], ["O", 0.9839, 0.573, 0.0966], ["O", 0.5809, 0.7584, 0.0267], ["Nb", 0.4354, 0.9824, 0.3571], ["O", 0.1555, 0.6593, 0.9688], ["O", 0.8254, 0.9507, 0.1978], ["Nb", 0.7477, 0.9811, 0.3228], ["Nb", 0.5825, 0.2522, 0.2434], ["O", 0.8126, 0.5973, 0.5902], ["O", 0.6002, 0.257, 0.0772], ["N", 0.872, 0.3871, 0.196], ["Nb", 0.408, 0.4493, 0.8969], ["Nb", 0.3021, 0.9515, 0.0636], ["O", 0.9575, 0.1503, 0.2145], ["Nb", 0.9318, 0.5426, 0.2476], ["O", 0.2242, 0.3659, 0.3815], ["N", 0.3543, 0.773, 0.0874], ["Nb", 0.991, 0.0048, 0.1405], ["O", 0.4835, 0.1494, 0.3256], ["O", 0.7313, 0.9638, 0.8845], ["O", 0.7622, 0.7115, 0.9397], ["O", 0.9673, 0.7714, 0.8084], ["Nb", 0.8309, 0.6926, 0.4533], ["Nb", 0.5475, 0.5144, 0.3149], ["O", 0.2525, 0.5819, 0.5364], ["O", 0.6301, 0.6219, 0.4237], ["N", 0.0589, 0.9458, 0.2785], ["O", 0.7086, 0.0942, 0.6184], ["O", 0.2874, 0.104, 0.6811], ["Nb", 0.6105, 0.2307, 0.6665], ["O", 0.5497, 0.5918, 0.1742], ["O", 0.1666, 0.7319, 0.2804], ["Nb", 0.8384, 0.8469, 0.8934], ["Nb", 0.4529, 0.7816, 0.9354], ["N", 0.8972, 0.2954, 0.4473], ["N", 0.0199, 0.4816, 0.5917], ["O", 0.3, 0.4075, 0.9979], ["O", 0.4807, 0.659, 0.6064], ["N", 0.4657, 0.2759, 0.6096], ["O", 0.6438, 0.3796, 0.3318], ["O", 0.9317, 0.9043, 0.0126], ["O", 0.5549, 0.0759, 0.7511], ["Nb", 0.079, 0.8161, 0.3748], ["N", 0.3545, 0.468, 0.727], ["Nb", 0.2677, 0.9458, 0.6205], ["Nb", 0.8588, 0.4337, 0.5477], ["O", 0.9357, 0.7112, 0.323], ["Nb", 0.6694, 0.6125, 0.0555], ["N", 0.9589, 0.7977, 0.521], ["Nb", 0.2117, 0.7098, 0.1214], ["O", 0.1563, 0.2827, 0.8502], ["O", 0.7709, 0.6143, 0.1785], ["O", 0.3908, 0.9299, 0.924], ["Nb", 0.0671, 0.6394, 0.8377], ["O", 0.4065, 0.5181, 0.363], ["O", 0.3375, 0.9759, 0.2297], ["Nb", 0.5567, 0.7511, 0.4948], ["O", 0.3874, 0.6391, 0.8643], ["O", 0.1235, 0.9096, 0.6965], ["O", 0.6055, 0.8771, 0.5856], ["N", 0.1613, 0.8784, 0.0772], ["O", 0.1865, 0.8809, 0.4859], ["O", 0.0747, 0.1105, 0.0401], ["N", 0.5631, 0.4835, 0.965], ["Nb", 0.3354, 0.6241, 0.6797], ["O", 0.6364, 0.3075, 0.8089], ["O", 0.5497, 0.8277, 0.8033], ["Nb", 0.8515, 0.1716, 0.5698], ["O", 0.8346, 0.5244, 0.3981], ["O", 0.8245, 0.2942, 0.9705], ["N", 0.9317, 0.2723, 0.6866], ["O", 0.7345, 0.8215, 0.4191], ["O", 0.846, 0.0619, 0.4264], ["O", 0.1746, 0.6352, 0.733], ["O", 0.4424, 0.8037, 0.4005], ["O", 0.4074, 0.2867, 0.8477]]}, "run_times": ["r²SCAN and HSE06 on the channel's crystal in our DFT code (4 atoms): 11 s on 16 vCPUs (Intel Xeon).", "melt and quench of the insulator on the channel with PET-MAD, 10 runs (284 atoms): 994 to 1,661 s each on 16 vCPUs (AMD EPYC, Intel Xeon).", "r²SCAN relaxation of the stack in our DFT code, 10 runs (374 atoms): 409 to 1,223 s each on 16 vCPUs (AMD EPYC, Intel Xeon).", "melt, quench and vibrations of the glass with PET-MAD, on its energy's gradient, 6 runs (101 atoms): 2,544 to 3,145 s each on 4 vCPUs (AMD EPYC).", "r²SCAN relaxation of the glass in our DFT code, 6 runs (101 atoms): 248 to 1,677 s each on 16 vCPUs (AMD EPYC, Intel Xeon).", "levels of the glass in our DFT code, once with HSE06 and twice with dielectric-dependent PBE0, 6 runs (101 atoms): 246 to 485 s each on 16 vCPUs (AMD EPYC, Intel Xeon)."]}